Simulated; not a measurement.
{"formula": "Ag2Cr2GeS6", "space_group": "C2/m", "property": "refractive index and optical absorption", "method": {"name": "r²SCAN by independent particles, moved to HSE06's gap, without excitons, local fields, phonons or spin–orbit coupling", "program": "dft", "known_error": "We have no test on magnets, and in our tests on 54 other crystals with direct gaps over 1.2 eV, it missed the refractive index measured below the gap by 3% on average."}, "notes": ["In a magnet one shift for all transitions is crude, and those within an ion's own shell, which colour many such crystals, are missing.", "HSE06 can open a false gap in a magnetic chalcogenide, pnictide or intermetallic compound of V, Cr, Fe, Co or Ni that is really a metal, or make a real gap far too wide: in one of our tests three times the measured one.", "The onsets share the error of HSE06's gap. In our tests on 44 magnetic insulators of 3d metals, HSE06 missed the measured gap, mostly an edge of absorption, by 0.7 eV on average, and was usually too wide.", "The remaining notes are on the crystal's structure and ground state.", "r²SCAN can choose the wrong magnetic order, or give one to a crystal that really has none."], "caution": "The crystal's structure or ground state is in some doubt; see the notes after the results.", "structure": {"cell": {"a": 6.087, "b": 10.418, "c": 7.274, "beta": 98.67}, "sites": [["Ag", "4g", 0, 0.1601, 0], ["Cr", "4h", 0, 0.3409, 0.5], ["Ge", "2c", 0, 0, 0.5], ["S", "4i", 0.3583, 0, 0.6863], ["S", "8j", 0.1359, 0.1687, 0.3215]], "relaxed_in": "r²SCAN", "starting_structure": "a calculated one from the Alexandria database"}, "values": {"refractive_index_at_long_wavelengths": 2.73, "electronic_permittivity": 7.46, "refractive_index_at_589_nm": 3.05, "refractive_index_at_589_nm_by_polarisation": {"nearly perpendicular to the ab plane": 2.87, "along b": 3.1, "at 3° from a": 3.18}, "birefringence_at_long_wavelengths": 0.121, "birefringence_at_589_nm": 0.304, "abbe_number": null, "onset_of_direct_absorption_at_1_per_μm_eV": 2.31, "onset_above_band_gap_eV": 0.25, "onset_of_direct_absorption_at_10_per_μm_eV": 2.84, "direct_absorption_at_589_nm_per_μm": 0, "efficiency_of_an_ideal_solar_cell_0.5_μm_thick_by_direct_absorption_percent": 14.0}, "ground_state": {"method": "r²SCAN", "program": "dft", "energy_above_hull_meV_per_atom": 38, "magnetic_order": "antiferromagnetic"}, "notes_on_the_results": {"notes": ["Every transition is moved up by 0.69 eV, which makes the least direct gap 2.28 eV, as in HSE06. The band gap in HSE06 is 2.06 eV, and without phonons nothing is absorbed between the two.", "The transition across r²SCAN's least direct gap is weak: its Kane energy 2|p|²/m is 0.12 eV, as a mean over polarisations. The first transition at that point whose mean Kane energy is 1 eV or more lies 0.99 eV higher.", "Some polarisation reaches 1 per μm at 2.28 eV, and at 2.58 eV all of them do, a spread of 0.30 eV. The first polarisation lies along a and the last nearly perpendicular to the ab plane, 83° apart.", "Up to 9 eV, the mean ε₂, smoothed, has a peak of 9.4 at 4.7 eV.", "The mean index rises by 0.3566 from 656 to 486 nm, for an Abbe number of 5.8, which doesn't count, since the crystal absorbs at or near those wavelengths.", "Sunlight (AM1.5G) offers 13.2 mA/cm² above the band gap of 2.06 eV, of which a film 500 nm thick on a mirror, with no reflection at its front, absorbs 8.7 by direct transitions. With only the radiative loss of a perfect absorber with that gap, a film's efficiency would be 14.0%.", "The remaining notes are on the crystal's structure and ground state.", "Without a U, the gap in r²SCAN of a compound with moments on an open d shell can be several times too narrow."]}, "run_times": {"this_property": ["HSE06 single point with band energies (22 atoms, 18 k-points, bands at 7 k-points, spin-polarised): 95 s on 16 vCPUs (AMD EPYC).", "r²SCAN single point with independent-particle optics, 2 runs (22 atoms, 80 k-points, spin-polarised): 55 s (1 k-point for the optics, 56 empty bands) and 43 min (107 empty bands) on 16 vCPUs (AMD EPYC).", "Together these used 12 vCPU-hours."]}}